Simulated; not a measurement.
{"step": "TiO(CH3CH(CH3)O)3* → Ti(CH3CH(CH3)O)3* + O*", "face": "TiN(100)", "about": "Part of a network of reactions for the thermal atomic layer deposition of TiN on itself. The slab was cut from the crystal at rev-vdW-DF2's lattice (a = 4.230 Å), and is 6.4 Å thick, with its lowest 50% of atoms held and N and Ti outermost. In rev-vdW-DF2 it had the lowest surface energy of 6 endings with the film's own formula, of 6 low-index faces that aren't polar, each in its smallest cell. In rev-vdW-DF2's tests of this slab with Cl, CO and an adatom, a finer k-mesh than the energies' moved an energy of adsorption by up to 0.03 eV (1.4%), a wider cell (where the site was the same) by 0.010 eV (0.5%), and more held layers by 0.12 eV (6.2%), where the percentages are of those energies' mean size. Its low work function can bring the program's warning of density in the vacuum, but 7.5 Å more vacuum moved the energies of NH₃, NH₂ and Br by under 0.001 eV (0.1% of their binding). Vibrations are taken on a rigid slab, so by the reduced mass the stretch of a bond to one of its N, other than H's, can be a quarter or more too low.", "method": "Plane-wave PAW DFT in our DFT code. rev-vdW-DF2 made the structures and vibrations, from starts that learned potentials proposed, and r²SCAN+rVV10, optB88-vdW and RPBE are single points on those structures. optB88-vdW is close kin to rev-vdW-DF2, so their agreement shows little, and RPBE has no dispersion, so it binds large fragments too weakly. A star marks what is adsorbed. Each fragment is alone in its cell on a clean face, where a film that grows is crowded and rough. Energies are electronic, with no zero-point energy unless they say so. The slab is Ti60N60, with its lowest 60 atoms held, in a cell of 1.34 nm² by 27.5 Å, with a dipole correction. Its k-mesh is 2×2 shifted for structures and 2×2 shifted for energies, which are extrapolated from a Gaussian smearing of 0.2 eV. Each energy had a search for lower electronic states. rev-vdW-DF2's also tested for a magnet, and the other methods have spin only where it found one. Wavenumbers are with the slab held still, so by the reduced mass the stretch of a bond to one of its atoms is too low, by up to about half where that atom is much the lighter. Reactants and products are each at their lowest found, and apart, from runs that aren't among those timed here. Atoms count as bonded within 1.22 times the sum of their covalent radii plus 0.1 Å, and hollows of different stacking aren't told apart.", "search": "The learned potential PET-MAD began 18 scans and 40 guesses with the bonds half made, and refined the lowest, which it also tried at 24 other places. Another learned potential climbed from 32 copies of the lowest tops. DFT tried 3 of the lowest paths, and a lower one may exist. Moves between sites and conformers are taken to be faster than the step. One calculator jumped between all these structures, which is the likely cause of any warning on its trajectory's energy.", "known_errors": ["Against 15 barriers of small molecules on Ru, Rh, Ir and NiAl, derived from measurements (three are those of functionals that match molecular beams, one of them RPBE), the mean absolute error was 0.41 eV (46% of the mean size) in rev-vdW-DF2, 0.50 (55%) in r²SCAN+rVV10, 0.35 (39%) in optB88-vdW and 0.16 (18%) in RPBE. On average rev-vdW-DF2 put the 7 from the gas 0.56 eV (77%) too low, the 5 splittings on the surface 0.29 eV (31%) too low and the 3 recombinations 0.28 eV (22%) too high. In rev-vdW-DF2, 29 differences between them of over 0.2 eV (0.87 on average) were 58% off, and 86% had the right sign. So rev-vdW-DF2 missed our pass mark (0.2 eV and 25%, with differences under 50% off and 85% right in sign). RPBE met it. Trends between faces are barely tested. No measured case had a halogen, a precursor or a large ligand, or was on Mo or a silicide.", "In all 26 whole reactions that were checked against tabulated enthalpies (of metal halides, carbonyls and RuO₄), all four methods put the way from the gaseous precursor to the film too far uphill, by a mean 1.6 to 1.9 eV a molecule (47% to 57% of the mean size). Their spread doesn't show this error, and how it's shared among the steps is unknown.", "A random 162 steps were searched again on PET-MAD alone, about three times as hard and from another seed. In rev-vdW-DF2 its top was over 0.1 eV lower (about 14% of a typical barrier) in 24, and that much higher in 11. Only 10 of the lower ones were converged saddles that lead to the products, and those were at most 0.5 eV lower.", "As a test of the program alone, VASP made r²SCAN+rVV10 single points on the same structures for 1099 steps of smaller fragments without spin. Its barriers differed from our DFT code's by a mean 0.004 eV (0.6% of their mean size), and by at most 0.03."], "outcome": "The top is a saddle that was converged on DFT's forces, with a negative curvature along its mode. DFT relaxations from its two sides gave the structures before and after it. Those could stop at 0.05 eV/Å, so either may be a shelf and no true minimum.", "top_above_the_reactants_eV": {"rev-vdW-DF2": 2.48, "r²SCAN+rVV10": 2.73, "optB88-vdW": 2.5, "RPBE": 2.06, "range": "0.67 eV, 27% of their mean size (0.25 eV without RPBE)"}, "reaction_energy_eV": {"rev-vdW-DF2": 1.89, "r²SCAN+rVV10": 2.12, "optB88-vdW": 1.89, "RPBE": 1.11, "range": "1.01 eV, 58% of their mean size (0.23 eV without RPBE)", "signs": "agree"}, "rates": {"about": "By transition-state theory, at kT/h over the highest in free energy of the top and the two sides, with no tunnelling, diffusion or count of equivalent paths. Where two fragments meet, a constant is per site, and is to be multiplied by both coverages. The adsorbate's atoms vibrate harmonically on a rigid slab, with imaginary modes and those under 50 cm⁻¹ raised to that, which understates the entropy of what is loosely bound.", "°C": [200, 300, 400], "forward": {"rev-vdW-DF2_zero_point_change_to_the_top_eV": -0.01, "rev-vdW-DF2_prefactor_over_the_top_at_300_°C_per_s": "7.2e+13", "log10_rate_constant_per_s": {"rev-vdW-DF2": [-12.5, -7.8, -4.6], "r²SCAN+rVV10": [-15.1, -10.0, -6.4], "optB88-vdW": [-12.7, -8.0, -4.7], "RPBE": [-8.0, -4.1, -1.4], "range": [7.1, 5.9, 5.0], "range_without_RPBE": [2.6, 2.2, 1.8]}}, "backward": {"rev-vdW-DF2_zero_point_change_to_the_top_eV": -0.01, "rev-vdW-DF2_prefactor_over_the_top_at_300_°C_per_s": "1.2e+12", "log10_rate_constant_per_s": {"rev-vdW-DF2": [5.8, 6.9, 7.7], "r²SCAN+rVV10": [5.7, 6.8, 7.6], "optB88-vdW": [5.7, 6.8, 7.6], "RPBE": [2.1, 3.8, 5.1], "range": [3.7, 3.1, 2.6], "range_without_RPBE": [0.1, 0.1, 0.1]}}}, "in_rev-vdW-DF2": {"apart": {"TiO(CH3CH(CH3)O)3*": "Ti to 1 N and 4 Ti; O to 1 Ti (×4)", "Ti(CH3CH(CH3)O)3*": "Ti to 1 N and 4 Ti; O to 1 Ti (×2)", "O*": "O to 1 Ti"}, "along_the_path": {"before": {"eV_against_the_top_on_the_structures_mesh": -2.43, "parting_Ti1–O35_Å": 1.84, "bonded": "Ti to 1 N and 4 Ti; O to 1 Ti (×4)"}, "top": {"eV_against_the_top_on_the_structures_mesh": 0.0, "parting_Ti1–O35_Å": 3.4, "bonded": "Ti to 1 N and 4 Ti; O to 1 Ti (×2); O to 2 Ti"}, "after": {"eV_against_the_top_on_the_structures_mesh": -0.88, "parting_Ti1–O35_Å": 4.76, "bonded": "Ti to 1 N and 4 Ti; O to 1 Ti (×3)"}}, "at_the_top": {"bonds_to_the_slab_Å": {"Ti1–N(s)": [1.96], "Ti1–Ti(s)": [2.87, 2.89, 3.12, 3.25], "O23–Ti(s)": [2.14], "O34–Ti(s)": [2.1], "O35–Ti(s)": [1.83, 2.13]}, "own_bonds_Å": {"C2–C6": 1.52, "C6–C8": 1.52, "Ti1–O12": 1.81, "C6–O12": 1.42, "C13–C17": 1.52, "C17–C19": 1.52, "Ti1–O23": 1.92, "C17–O23": 1.43, "C24–C28": 1.52, "C28–C30": 1.52, "Ti1–O34": 1.92, "C28–O34": 1.43}, "bader_charge_e": -1.02, "bader_charges_e": {"Ti1": 1.9, "C2": 0.03, "C6": 0.52, "C8": 0.02, "O12": -1.14, "C13": 0.01, "C17": 0.52, "C19": 0.03, "O23": -1.16, "C24": 0.02, "C28": 0.52, "C30": 0.03, "O34": -1.17, "O35": -1.05}, "work_function_eV": {"clean": 3.18, "with_it": 2.92}, "d_band_centre_of_the_bonded_atoms_when_clean_eV": 0.79, "largest_move_of_a_slab_atom_Å": 0.37, "wavenumbers_cm-1": "29i 28 34 40 48 54 68 75 76 86 108 112 135 148 157 174 185 192 209 228 230 251 265 276 292 315 342 344 360 402 411 427 433 500 504 516 525 560 595 827 832 847 887 895 900 911 914 914 938 944 991 1094 1099 1107 1118 1119 1122 1143 1146 1150 1280 1299 1301 1310 1313 1321 1336 1340 1341 1355 1357 1361 1410 1417 1421 1426 1429 1431 1433 1436 1438 1442 1452 1458 2815 2863 2887 2923 2924 2929 2932 2935 2943 2987 2995 2998 3000 3001 3005 3007 3012 3013 3020 3026 3032", "structure_Å": "Ti1 0.00 0.00 2.06; C2 0.01 3.20 4.55; H3 -0.24 4.24 4.82; H4 1.06 3.16 4.22; H5 -0.11 2.57 5.44; C6 -0.90 2.72 3.43; H7 -0.74 3.35 2.53; C8 -2.38 2.77 3.79; H9 -2.69 3.80 4.02; H10 -2.58 2.14 4.67; H11 -3.00 2.41 2.95; O12 -0.55 1.39 3.07; C13 2.66 0.27 4.10; H14 3.55 0.31 4.76; H15 2.48 1.27 3.69; H16 1.80 -0.05 4.72; C17 2.90 -0.72 2.97; H18 3.75 -0.35 2.37; C19 3.20 -2.13 3.45; H20 2.37 -2.51 4.06; H21 4.12 -2.14 4.06; H22 3.35 -2.81 2.60; O23 1.76 -0.76 2.10; C24 -2.25 -1.45 4.26; H25 -1.36 -1.07 4.77; H26 -2.86 -0.60 3.94; H27 -2.83 -2.05 4.98; C28 -1.86 -2.31 3.06; H29 -2.78 -2.68 2.57; C30 -1.00 -3.50 3.44; H31 -0.06 -3.16 3.91; H32 -1.53 -4.16 4.14; H33 -0.73 -4.09 2.55; O34 -1.18 -1.51 2.09; O35 2.32 2.43 1.55; Ti(s) 1.15 2.20 0.17; Ti(s) 1.79 -0.87 -0.04; Ti(s) -1.95 1.43 -0.12; Ti(s) -1.21 -1.57 -0.02; N(s) -0.06 0.30 0.12; Ti(s) 3.80 2.80 0.07"}}, "notes": ["Whatever has over nine atoms other than H is in a wider cell than the rest. Each energy is taken against its own cell's clean slab."], "notes_on_the_results": {"doubts": ["The minimum just after the top lies 0.29 eV below the products apart, so the way back from there is that much higher."]}, "run_times": ["a search for a fragment's poses with the learned potential PET-MAD (155 atoms): 1,469 s on 16 vCPUs (Intel Xeon).", "a search for a step's saddles with the learned potential PET-MAD (155 atoms): 2,273 s on 16 vCPUs (Intel Xeon).", "rev-vdW-DF2 search for a saddle and its ends in our DFT code, with the learned potential PET-MAD choosing the steps, 2 runs (155 atoms): 1,659 to 2,792 s each on 16 vCPUs (Intel Xeon).", "rev-vdW-DF2 relaxation of a slab in our DFT code (120 atoms): 53 s on 16 vCPUs (AMD EPYC).", "rev-vdW-DF2 single point on a slab in our DFT code, with a search for lower electronic states, 3 runs (120 to 155 atoms): 42 to 813 s each on 16 vCPUs (AMD EPYC, Intel Xeon).", "r²SCAN+rVV10 single point on a slab in our DFT code, with a search for lower electronic states, 2 runs (120 to 155 atoms): 296 to 413 s each on 16 vCPUs (Intel Xeon).", "optB88-vdW single point on a slab in our DFT code, with a search for lower electronic states, 2 runs (120 to 155 atoms): 58 to 163 s each on 16 vCPUs (AMD EPYC, Intel Xeon).", "RPBE single point on a slab in our DFT code, with a search for lower electronic states, 2 runs (120 to 155 atoms): 42 to 54 s each on 16 vCPUs (AMD EPYC, Intel Xeon).", "searches for saddles and their ends with a learned potential, and not DFT (155 atoms): 40 s on one shared H100.", "rev-vdW-DF2 force constants of an adsorbate by finite differences in our DFT code, 6 runs (155 atoms): 983 to 3,494 s each on 16 vCPUs (AMD EPYC, Intel Xeon)."]}